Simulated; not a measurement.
{"formula": "ZnNiCr4S8", "space_group": "F-43m", "property": "vacancy", "of": {"defect": "Zn vacancy", "charge": 0}, "method": {"name": "r²SCAN supercell, relaxed in a fixed cell", "program": "dft", "known_error": "In 25 pure metals the vacancy's energy was 0.3 eV from the measured one on average and up to 1.1 eV off, and five vacancies other than O's in compounds with a gap were 0.2 to 1.1 eV too low; no alloy or metallic compound was checked, and of magnetic compounds only two oxides, whose O vacancies were 0.3 and 0.9 eV too high."}, "notes": ["It is in a ferrimagnetic supercell of 84 atoms that repeats every 12.1 Å.", "In the compound the chemical potential of Zn is at most its element's, and wherever it is lower, the vacancy costs less by as much.", "Only the neutral defect was calculated, though in a crystal with a gap a charged one may cost less.", "The remaining notes are on the crystal's structure and ground state.", "r²SCAN's large moments can open a gap in a chalcogenide or pnictide of Fe, Co or Ni that is really a metal, as FeSe is, though a real gap may also be over twice as wide.", "r²SCAN can choose the wrong magnetic order, or give one to a crystal that really has none."], "caution": "The crystal's structure or ground state is in some doubt; see the notes after the results.", "values": {"formation_energy_with_its_atom_put_in_its_element_eV": 2.91, "the_same_with_no_atom_moved_eV": 3.03, "element_as": "hcp Zn (space group P6_3/mmc)", "change_of_net_moment_muB": -2.0}, "structure": {"cell": {"a": 9.935}, "sites": [["Zn", "4a", 0, 0, 0], ["Ni", "4c", 0.25, 0.25, 0.25], ["Cr", "16e", 0.6243, 0.6243, 0.6243], ["S", "16e", 0.3824, 0.3824, 0.3824], ["S", "16e", 0.8654, 0.8654, 0.8654]], "relaxed_in": "r²SCAN", "starting_structure": "a calculated one, made by putting other elements into a structure from the Materials Project or the Crystallography Open Database and relaxing it with the learned potential PET-OMat"}, "ground_state": {"method": "r²SCAN", "program": "dft", "energy_above_hull_meV_per_atom": 3, "magnetic_order": "ferrimagnetic"}, "notes_on_the_results": {"notes": ["Relaxing moves the nearest atoms: 4 S by 0.01 Å inwards on average.", "The crystal's gap in r²SCAN is 0.33 eV, and the vacancy leaves 4.0 empty states in it, about 0.1 eV above the valence band (from −0.2 to 0.2 eV in this cell). Electrons or holes crowd the band of so small a cell, and an estimate of that, 0.09 eV, has been taken off the energy.", "The vacancy is set against the supercell relaxed without it, which lies 0.03 eV under the undistorted crystal. A learned potential (PET-OMat) gave DFT its first guess, and found no other low minimum by pushing the atoms around this vacancy. Two further starting structures for DFT had a new bond between two of the vacancy's anions. Those gave no clearly lower form.", "The remaining notes are on the crystal's structure and ground state.", "A distortion to a lower symmetry strains the crystal by up to 1.3% and shifts atoms by up to 0.05 Å, which is averaged out in the structure that is given."]}, "run_times": {"this_property": ["The learned potential PET-OMat, relaxations of a supercell with a vacancy (83 atoms, 1 defect position): 62 s on 16 vCPUs (AMD EPYC).", "r²SCAN relaxation in a fixed cell, 4 runs (8 k-points, spin-polarised): from 4.2 min (84 atoms, 11 steps) to 9.7 min (83 atoms, 19 steps) on 16 vCPUs (Intel Xeon), summing to 25 min.", "r²SCAN single point, 7 runs (spin-polarised): from 34 s (28 atoms, 81 k-points) to 6.0 min (84 atoms, 3×3×3 k-mesh) on 16 vCPUs, summing to 15 min.", "r²SCAN single point (28 atoms, 24 k-points, spin-polarised): 48 s on 4 vCPUs (Intel Xeon).", "Together these used 11 vCPU-hours.", "Its runs, timed or not, include those on the perfect crystal, but not any shared ones behind its element's energy."]}}